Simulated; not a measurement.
{"formula": "KNO", "space_group": "C2/m", "property": "band gap", "method": {"name": "HSE06, without phonons or spin–orbit coupling, but for the values that name the coupling", "program": "dft", "known_error": "In our tests on 150 semiconductors to which it gave 1 to 4 eV, HSE06 missed the measured gap by 0.3 eV on average, and was up to about 1 eV too narrow in ionic ones."}, "notes": ["HSE06's band edges were sought on its k-mesh, at points where the ground state's bands lie at or near their edges, and where its own levels pointed to a narrower gap. So a place that symmetry doesn't fix is usually taken from those bands, and is only rough.", "Coordinates of k are in the reciprocal axes of the conventional cell."], "values": {"band_gap_eV": 3.87, "gap_type": "indirect", "valence_top_at": "Γ", "conduction_bottom_at": "near k = (0.99, 0.45, −0.5)", "least_direct_gap_eV": 4.07, "least_direct_gap_at": "near k = (0.99, 0.45, −0.5)", "band_gap_with_spin_orbit_eV": 3.87}, "structure": {"cell": {"a": 12.292, "b": 3.648, "c": 4.308, "beta": 104.1}, "sites": [["K", "4i", 0.1401, 0, 0.1716], ["N", "4i", 0.4708, 0, 0.3565], ["O", "4i", 0.3595, 0, 0.3351]], "relaxed_in": "r²SCAN", "starting_structure": "a calculated one from the Alexandria database"}, "ground_state": {"method": "r²SCAN", "program": "dft", "energy_above_hull_meV_per_atom": 22, "band_gap_eV": 2.8, "magnetic_order": "none"}, "notes_on_the_results": {"notes": ["Spin–orbit coupling doesn't change the gap in r²SCAN on this structure, and so is taken not to change HSE06's.", "The remaining notes are on the crystal's structure and ground state.", "The crystal lies 22 meV per atom above another structure of this formula, one built by analogy with a form of NaNO, in space group P2_1/c."]}, "run_times": {"this_property": ["HSE06 single point with band energies (6 atoms, 120 k-points, bands at 4 k-points): 10 s on 16 vCPUs (Intel Xeon).", "r²SCAN+SOC single point with band energies (6 atoms, 120 k-points, with a search for the band edges over many further k-points): 4 s on 16 vCPUs (AMD EPYC).", "Together these used 3.7 vCPU-minutes.", "Of these, the runs added for a study of the band edges with spin–orbit coupling (methods run: r²SCAN+SOC) used 64 vCPU-seconds.", "A calculation may also rest on runs that weren't added for it."]}}